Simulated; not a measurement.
{"formula": "Rb2Pd4U6Se17", "space_group": "P4/mnc", "property": "magnetic ground state among collinear orders", "method": {"name": "r²SCAN+rVV10", "program": "dft", "known_error": "On compounds of Ce, Yb and the actinides in our tests, it told rightly whether a magnet has a net moment or is an antiferromagnet in 29 of 41, and gave moments to 30 of 43 that have no magnetic order. Its competing phases and elements may have used any of our builds. Put on one zero, their energies agreed within 0.13 meV per atom in nine of ten, but about one magnetic run in fifty ended in another state."}, "notes": ["The moments are spins alone, and a site's is that within a sphere whose radius is about 0.4 of its atom's shortest bond.", "A label such as U1 counts that element's sites, in the structure's order.", "The values with spin–orbit coupling rest on a further run, with no atom moved and the spins started along c. All the others leave it out. A small change in an actinide's spin doesn't show that the coupling matters little.", "A partly filled 5f shell has several states in r²SCAN, and a calculation can end in one that is up to 0.1 eV per atom above the lowest, with another gap and another ranking of the magnetic orders.", "The moments on uranium are the spins alone, without the orbital moment, which opposes the spin and is usually as large or larger. The real moments on uranium, and their order, may be quite different, or they may vanish.", "r²SCAN puts the filled 5f levels of uranium too high and the empty ones too low, so the real gap may be much wider than r²SCAN's.", "The ground state's band edges weren't searched for again with spin–orbit coupling, so its gap with that may be too wide. The ground state's two gaps alone don't show whether spin–orbit coupling has inverted the bands."], "caution": "Some of these results are doubtful; see the notes after them.", "values": {"magnetic_order": "ferromagnetic", "kind_of_order_is_decided_in_this_method": true, "net_moment_μB_per_formula_unit": 12.0, "magnetisation_T": 0.18, "site_moments_μB": {"U1": 1.96, "U2": 1.95, "Se1": -0.08, "Se2": -0.04, "Se3": -0.05}, "with_spin_orbit": {"sizes_of_spin_moments_μB": {"U": 1.82}, "net_spin_moment_μB_per_formula_unit": 11.37}, "without_it_on_the_same_k_points": {"sizes_of_spin_moments_μB": {"U": 1.95}, "net_spin_moment_μB_per_formula_unit": 12.0}, "list_of_orders": [{"order": "parallel spins", "energy_meV_per_magnetic_atom": 0}, {"order": "spins opposed in 1/4 of the U2–U2 pairs at 4.11 Å, 1/4 of the U1–U2 pairs at 4.51 Å, half of the U2–U2 pairs at 5.81 Å, 1/4 of the U1–U2 pairs at 5.87 Å and half of the U2–U2 pairs at 7.00 Å", "energy_meV_per_magnetic_atom": 2.5}, {"order": "spins opposed in none of the U2–U2 pairs at 4.11 Å, half of the U1–U2 pairs at 4.51 Å, none of the U2–U2 pairs at 5.81 Å, half of the U1–U2 pairs at 5.87 Å and none of the U2–U2 pairs at 7.00 Å", "energy_meV_per_magnetic_atom": 3.3}]}, "structure": {"cell": {"a": 10.686, "c": 13.38}, "sites": [["Rb", "4e", 0, 0, 0.2753], ["Pd", "8h", 0.1436, 0.4287, 0], ["U", "4d", 0, 0.5, 0.25], ["U", "8h", 0.1199, 0.7561, 0], ["Se", "2a", 0, 0, 0], ["Se", "16i", 0.0746, 0.7148, 0.3688], ["Se", "16i", 0.0906, 0.2764, 0.1346]], "relaxed_in": "r²SCAN+rVV10", "starting_structure": "a calculated one from the Materials Project"}, "ground_state": {"method": "r²SCAN+rVV10", "program": "dft", "energy_above_hull_meV_per_atom": 0}, "notes_on_the_results": {"notes": ["By their coarse meshes of k-points, the list's energies can be several meV off.", "The pairs that Se bridges at over 140° are U–Se–U at 5.81 Å (180°) and 5.87 Å (160°).", "This is the lowest state found from 37 collinear starts. The list's distances and energies, per U, are from rougher runs with fewer k-points, on the structure relaxed from parallel spins. With the full k-points, and relaxed only where that promised a gain, the best other state lies 2.5 meV per U higher. The list leaves out further states, from +3.3 up."]}}